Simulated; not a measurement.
{"formula": "Sr2CrN3", "space_group": "P-1", "property": "quasiparticle band gap", "method": {"name": "G₀W₀ from r²SCAN, without phonons or spin–orbit coupling, but for the values that name the coupling", "program": "dft", "known_error": "In our tests on nine chalcogenides, nitrides and silicides of early transition metals, G₀W₀ from r²SCAN missed the measured gap by 0.15 eV on average, and was usually too wide."}, "notes": ["For the gap with spin–orbit coupling, each band edge is moved as the coupling moves it in r²SCAN.", "The DFT code gives the quasiparticle levels, and our own scripts extrapolate them in plane waves and k-points and interpolate them onto a denser mesh of k-points.", "Coordinates of k are in the reciprocal axes of the conventional cell."], "values": {"band_gap_eV": 1.67, "gap_type": "indirect, but nearly direct", "valence_top_at": "near k = (0.17, 0.4, −0.06)", "conduction_bottom_at": "near k = (0.05, −0.23, 0.16)", "least_direct_gap_eV": 1.73, "least_direct_gap_at": "near k = (0.05, −0.26, 0.18)", "numerical_error_eV": 0.07, "quasiparticle_weight_at_valence_top": 0.71, "quasiparticle_weight_at_conduction_bottom": 0.74, "gap_between_the_same_states_in_r²SCAN_eV": 0.94, "gap_between_the_same_states_with_bare_exchange_eV": 8.2, "band_gap_with_spin_orbit_eV": 1.67, "least_direct_gap_with_spin_orbit_eV": 1.73}, "structure": {"cell": {"a": 5.716, "b": 5.952, "c": 6.644, "alpha": 72.94, "beta": 67.99, "gamma": 64.38}, "sites": [["Sr", "2i", 0.0839, 0.1851, 0.1699], ["Sr", "2i", 0.3416, 0.557, 0.3032], ["Cr", "2i", 0.3617, 0.0575, 0.6819], ["N", "2i", 0.1327, 0.3542, 0.7372], ["N", "2i", 0.3089, 0.9163, 0.4923], ["N", "2i", 0.4003, 0.8377, 0.909]], "relaxed_in": "r²SCAN", "starting_structure": "a measured one from the Crystallography Open Database"}, "ground_state": {"method": "r²SCAN", "program": "dft", "energy_above_hull_meV_per_atom": 0, "band_gap_eV": 0.93, "magnetic_order": "none"}, "notes_on_the_results": {"notes": ["At their nearest, the two edges' k-points lie 0.25 Å⁻¹ apart.", "On 72 k-points, with the screening and the empty bands cut off at 100 eV, G₀W₀'s gap is an unconverged 1.52 eV. Extrapolating the mesh, from 36 and 72 points, changes that by 0.00 eV. Extrapolating the basis, by runs with harder PAW files and cutoffs of up to 260 eV on a coarser mesh, and by a remainder that is fitted to higher cutoffs in small cells, changes it by +0.15 eV. An edge lies between the mesh's points, where the correction is interpolated. The numerical error is about ±0.07 eV, mostly from the basis.", "Spin–orbit coupling changes r²SCAN's gap by under 0.02 eV."]}, "run_times": {"this_property": ["G₀W₀@r²SCAN quasiparticle energies with their ground state, 2 runs (12 atoms): 17 s (36 k-points, 473 bands, 100 eV screening cutoff) and 22 s (4 k-points, 1,826 bands, 260 eV screening cutoff) on 16 vCPUs (AMD EPYC).", "G₀W₀@r²SCAN quasiparticle energies with their ground state (12 atoms, 72 k-points, 473 bands, 100 eV screening cutoff): 36 s on 60 vCPUs (Intel Xeon).", "G₀W₀@r²SCAN quasiparticle energies with their ground state, 3 runs (12 atoms, 4 k-points): from 9 s (473 bands, 100 eV screening cutoff) to 23 s (947 bands, 165 eV screening cutoff) on 4 vCPUs (AMD EPYC), summing to 46 s.", "r²SCAN single point with band energies (12 atoms, 120 k-points, bands at 51 k-points): 8 s on 16 vCPUs (AMD EPYC).", "r²SCAN single point with band energies (12 atoms, 120 k-points, bands at 5 k-points): 16 s on 4 vCPUs (AMD EPYC).", "r²SCAN+SOC single point with band energies (12 atoms, 80 k-points, with a search for the band edges over many further k-points): 15 s on 16 vCPUs (AMD EPYC).", "Together these used 57 vCPU-minutes."]}}